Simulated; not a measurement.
{"series": "Ions by the loss of Cp from MoCp2(NH2)ₙ, in the gas", "what_changes": "the number of NH2 ligands, n", "about": "These values are gathered from the members' own records, and the series may have further members that aren't given here. A pair of members is compared in the methods that have both. The methods disagree on it if two put it in opposite orders, each by more than any stated margin, and it's otherwise too close to tell if one is within that margin. Signs are counted likewise. A percentage is null where the mean size is within the margin. Agreement between methods doesn't show that they're right.", "quantities": [{"quantity": "the threshold at 0 K of dissociative attachment, with the electron on what is lost, in eV", "methods_and_checks": ["A threshold is the least energy that an electron has to bring for the parts at rest, with no barrier or resonance calculated, and a negative one means that the step gives out energy. Single points in PySCF, in a triple-zeta basis with diffuse functions (quadruple zeta for CCSD(T)), on ωB97X-D3(BJ) structures, with a shared spin–orbit shift and, unless the value is vertical, zero-point energy. A member may never have been made. Each ion has the lowest form that any start reached. Other isomers weren't searched for, and may lie lower. Thresholds of attachment aren't checked against measurements."], "members": [{"member": "e⁻ + MoCp2 → MoCp + Cp⁻", "ωB97M-V": 3.65, "PBE0-D3(BJ)": 3.58, "r²SCAN-D4": 3.45, "B2GP-PLYP-D3(BJ)": 3.86}, {"member": "e⁻ + MoCp2(NH2) → MoCp(NH2) + Cp⁻", "ωB97M-V": 1.73, "PBE0-D3(BJ)": 1.66, "r²SCAN-D4": 1.66, "B2GP-PLYP-D3(BJ)": 1.9}, {"member": "e⁻ + MoCp2(NH2)2 → MoCp(NH2)2 + Cp⁻", "note": "The doublet of MoCp(NH2)2 lies too close to its quartet to be sure of its spin. ", "B2GP-PLYP-D3(BJ)": 0.96}]}, {"quantity": "the threshold at 0 K of dissociative ionisation, in eV", "methods_and_checks": ["A threshold is the least energy that an electron has to bring for the parts at rest, with no barrier or resonance calculated, and a negative one means that the step gives out energy. Single points in PySCF, in a triple-zeta basis with diffuse functions (quadruple zeta for CCSD(T)), on ωB97X-D3(BJ) structures, with a shared spin–orbit shift and, unless the value is vertical, zero-point energy. A member may never have been made. Each ion has the lowest form that any start reached. Other isomers weren't searched for, and may lie lower. The check that follows covers only the members that are marked as within it. On 16 measured thresholds of dissociative ionisation (of halomethanes, three hydrides and three carbonyls), ωB97M-V is off by a mean of 0.25 eV (2.1%), which passes the limit of 3% that was set beforehand, as do its trends."], "members": [{"member": "e⁻ + MoCp2 → MoCp⁺ + Cp + 2 e⁻", "ωB97M-V": 11.18, "PBE0-D3(BJ)": 11.1, "r²SCAN-D4": 11.06, "B2GP-PLYP-D3(BJ)": 11.33}, {"member": "e⁻ + MoCp2(NH2) → MoCp(NH2)⁺ + Cp + 2 e⁻", "ωB97M-V": 9.52, "PBE0-D3(BJ)": 9.29, "r²SCAN-D4": 9.25, "B2GP-PLYP-D3(BJ)": 9.75}, {"member": "e⁻ + MoCp2(NH2)2 → MoCp(NH2)2⁺ + Cp + 2 e⁻", "note": "The singlet of MoCp(NH2)2⁺ lies too close to its triplet to be sure of its spin. ", "ωB97M-V": 8.31, "PBE0-D3(BJ)": 8.13, "r²SCAN-D4": 8.02, "B2GP-PLYP-D3(BJ)": 8.58}], "agreement": {"margin": 0.05, "all methods": {"on_each_member's_sign": {"agree": 3, "disagree": 0}, "on_each_pair's_order": {"agree": 3, "disagree": 0}}, "PBE0-D3(BJ) against ωB97M-V": {"on_each_member's_sign": {"agree": 3, "disagree": 0}, "on_each_pair's_order": {"agree": 3, "disagree": 0}, "mean_difference": -0.163, "mean_absolute_difference_as_percent_of_the_mean_size": 1.7, "mean_absolute_difference_in_changes_between_members_as_percent_of_their_mean_size": 5.2}, "r²SCAN-D4 against ωB97M-V": {"on_each_member's_sign": {"agree": 3, "disagree": 0}, "on_each_pair's_order": {"agree": 3, "disagree": 0}, "mean_difference": -0.227, "mean_absolute_difference_as_percent_of_the_mean_size": 2.3, "mean_absolute_difference_in_changes_between_members_as_percent_of_their_mean_size": 5.9}, "B2GP-PLYP-D3(BJ) against ωB97M-V": {"on_each_member's_sign": {"agree": 3, "disagree": 0}, "on_each_pair's_order": {"agree": 3, "disagree": 0}, "mean_difference": 0.217, "mean_absolute_difference_as_percent_of_the_mean_size": 2.2, "mean_absolute_difference_in_changes_between_members_as_percent_of_their_mean_size": 4.2}}}, {"quantity": "the threshold at 0 K of dissociative attachment, with the electron on what remains, in eV", "methods_and_checks": ["A threshold is the least energy that an electron has to bring for the parts at rest, with no barrier or resonance calculated, and a negative one means that the step gives out energy. Single points in PySCF, in a triple-zeta basis with diffuse functions (quadruple zeta for CCSD(T)), on ωB97X-D3(BJ) structures, with a shared spin–orbit shift and, unless the value is vertical, zero-point energy. A member may never have been made. Each ion has the lowest form that any start reached. Other isomers weren't searched for, and may lie lower. Thresholds of attachment aren't checked against measurements."], "members": [{"member": "e⁻ + MoCp2 → MoCp⁻ + Cp", "ωB97M-V": 4.49, "PBE0-D3(BJ)": 4.34, "r²SCAN-D4": 4.07, "B2GP-PLYP-D3(BJ)": 4.75}, {"member": "e⁻ + MoCp2(NH2) → MoCp(NH2)⁻ + Cp", "note": "In the reference determinant of B2GP-PLYP-D3(BJ), MoCp(NH2)⁻ is a mixture of spins (⟨S²⟩ is 1.56, against 0.75 for a pure doublet), which makes B2GP-PLYP-D3(BJ) less sure. In B2GP-PLYP-D3(BJ), MoCp(NH2)⁻ slid away from the electronic state that it started in.", "ωB97M-V": 3.14, "PBE0-D3(BJ)": 3.13, "r²SCAN-D4": 3.01, "B2GP-PLYP-D3(BJ)": 3.62}, {"member": "e⁻ + MoCp2(NH2)2 → MoCp(NH2)2⁻ + Cp", "note": "The singlet of MoCp(NH2)2⁻ lies too close to its triplet to be sure of its spin. ", "ωB97M-V": 1.84, "PBE0-D3(BJ)": 1.94, "r²SCAN-D4": 1.89, "B2GP-PLYP-D3(BJ)": 2.31}], "agreement": {"margin": 0.05, "all methods": {"on_each_member's_sign": {"agree": 3, "disagree": 0}, "on_each_pair's_order": {"agree": 3, "disagree": 0}}, "PBE0-D3(BJ) against ωB97M-V": {"on_each_member's_sign": {"agree": 3, "disagree": 0}, "on_each_pair's_order": {"agree": 3, "disagree": 0}, "mean_difference": -0.02, "mean_absolute_difference_as_percent_of_the_mean_size": 2.7, "mean_absolute_difference_in_changes_between_members_as_percent_of_their_mean_size": 9.4}, "r²SCAN-D4 against ωB97M-V": {"on_each_member's_sign": {"agree": 3, "disagree": 0}, "on_each_pair's_order": {"agree": 3, "disagree": 0}, "mean_difference": -0.167, "mean_absolute_difference_as_percent_of_the_mean_size": 6.3, "mean_absolute_difference_in_changes_between_members_as_percent_of_their_mean_size": 17.7}, "B2GP-PLYP-D3(BJ) against ωB97M-V": {"on_each_member's_sign": {"agree": 3, "disagree": 0}, "on_each_pair's_order": {"agree": 3, "disagree": 0}, "mean_difference": 0.403, "mean_absolute_difference_as_percent_of_the_mean_size": 12.8, "mean_absolute_difference_in_changes_between_members_as_percent_of_their_mean_size": 8.3}}}]}